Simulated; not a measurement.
{"formula": "Ga2TeSe2", "space_group": "I4_1md", "property": "point defect", "of": {"defect": "interstitial Te"}, "method": {"name": "HSE06 supercell at one k-point, with the atoms held where r²SCAN+rVV10 left them after a search in PBEsol, and corrected for its size", "program": "VASP 6.6.1, with our DFT code for the band gap and the permittivities, and pydefect 0.10.1 for the correction", "known_error": "This sort of defect wasn't checked systematically, but donors' levels deeper than 0.1 eV were 0.3 eV from measured ones on average, and anion vacancies' 0.5 eV."}, "notes": ["Charges from +4 to −2 were calculated, in a supercell of 50 atoms whose images lie 10.7 Å apart. There, at one mean-value k-point, away from Γ, VASP relaxed 32 defect structures with PBEsol, and then, with r²SCAN+rVV10, the best at each charge that the defect held. A relaxation stops, often at its first step in the second functional, once it is predicted to gain under 4 meV more in the first or 8 meV in the second, and that gain is counted. One that runs out of steps may have up to 50 meV left. The size correction (after Kumagai and Oba) uses a static permittivity of 7.8 to 9.5 by axis.", "Only its likeliest places were calculated, so a lower one may have been missed. Only the nearest neighbours are listed, so longer bonds may be left out.", "The remaining notes are on the crystal's structure and ground state.", "The gap in r²SCAN+rVV10 is typically 20 to 30% too narrow, by our tests.", "With spin–orbit coupling a gap in r²SCAN+rVV10 is usually too narrow, so it needn't be nearer the real one than the gap without."], "caution": "Some of these results are doubtful; see the notes after them.", "structure": {"cell": {"a": 7.279, "c": 10.672}, "sites": [["Ga", "8b", 0, 0.2252, 0], ["Te", "4a", 0, 0, 0.5994], ["Se", "8b", 0, 0.2497, 0.2256]], "relaxed_in": "r²SCAN+rVV10", "starting_structure": "a calculated one from the Materials Project"}, "values": {"host_band_gap_eV": 2.52, "stable_charges": [2, 0, -2], "further_charges_may_be_stable": true, "transition_levels": [{"charges": "+2/0", "above_valence_band_eV": 0.37, "below_conduction_band_eV": 2.15}, {"charges": "0/-2", "above_valence_band_eV": 2.42, "below_conduction_band_eV": 0.11}]}, "ground_state": {"method": "r²SCAN+rVV10", "program": "our DFT code", "energy_above_hull_meV_per_atom": 0, "magnetic_order": "none"}, "notes_on_the_results": {"notes": ["VASP then ran HSE06 on six of the defect's structures and on the perfect cell, with the atoms held. Those are the states that were stable in r²SCAN or might become so, and the hybrid hasn't tested any other charge. The valence-band top is the perfect cell's highest level, moved by r²SCAN's step from its k-point to the true top, and the gap of 2.5 eV is HSE06's by our DFT code. These values leave out spin–orbit coupling, which narrows the ground state's gap by 0.17 eV.", "As the Fermi level rises through the gap, the defect's charge goes from +2 to 0, then −2. (+2/0) lies 0.37 eV above the valence-band top and 2.15 eV below the conduction-band bottom. It takes more than one electron at once (negative U), and there the charge +1 lies 0.32 eV higher. (0/−2) lies 2.42 eV above the valence-band top and 0.11 eV below the conduction-band bottom. It takes more than one electron at once, but there the charge −1 lies 0.09 eV higher, so near that a negative U isn't shown.", "Counting from the valence-band top, the study from r²SCAN+rVV10's energies, in the same gap, has (+2/0) at 0.30 eV; (0/−2) at 2.28 eV.", "At a charge of −2, it has 2 Ga at 2.61 to 2.69 Å and 1 Te at 3.14 Å, and one Te atom has moved 1.8 Å away from it. At a charge of 0, it has 1 Ga at 2.53 Å and 1 Te at 2.72 Å, and one Te atom has moved 1.3 Å away from it. At a charge of +2, it has 3 Te at 2.75 to 3.18 Å and 2 Se at 2.89 to 3.35 Å, and one Te atom has moved 1.2 Å away from it.", "That near the conduction-band bottom, and at so high a charge, (0/−2) may not lie in the gap at all, given the error of the correction for the cell's size. Not every starting structure settled in the search for a distortion that traps a hole at a charge of −2, so a lower state at a charge of −1 may have been missed.", "HSE06 often makes so wide a gap too narrow, by a few tenths of an eV or, in the widest, by over 2 eV, so levels may lie further from one edge or both than is given, and one just inside the true gap may be missed."]}, "run_times": {"this_property": ["Our DFT code, r²SCAN single point, 2 runs (10 atoms): 11 s (75 k-points) and 16 s (5×5×5 k-mesh) on 4 vCPUs (Intel Xeon 6975P-C).", "Our DFT code, r²SCAN single point with band energies, 3 runs (10 atoms, 75 k-points): from 13 s (bands at 4 k-points) to 23 s (bands at 43 k-points) on 4 vCPUs, summing to 56 s.", "Our DFT code, HSE06 single point with band energies (10 atoms, 75 k-points, bands at 1 k-point): 83 s on 16 vCPUs (AMD EPYC).", "Our DFT code, r²SCAN DFPT Γ-point phonons, permittivity and Born charges with their ground state (10 atoms, 75 k-points, further k-points of its own for the field's response): 49 s on 16 vCPUs (AMD EPYC).", "pydefect, finite-size charge corrections, 35 runs: 2 to 4 s each on 4 vCPUs, summing to 93 s.", "Its runs, timed or not, include those on the perfect crystal, and the semilocal search for the defect's structures."]}}